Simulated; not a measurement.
{"formula": "TiMoP2", "space_group": "P-3m1", "property": "relaxed structure and formation energy", "method": {"name": "r²SCAN", "program": "dft", "known_error": "On compounds other than oxides and halides in our tests, it missed measured formation enthalpies by 0.06 eV per atom and volumes by 1.6% on average. Its competing phases and elements may have used any of our builds. Put on one zero, their energies agreed within 0.13 meV per atom in nine of ten, but about one magnetic run in fifty ended in another state."}, "notes": ["A learned potential took the relaxation's first steps, and DFT finished it. No distortion of lower symmetry was looked for, except any that an order of spins or orbitals brings, so the crystal may be unstable against one.", "The hull is built from a list of measured and predicted phases of these elements, in the same method. Most of those were relaxed by a learned potential and then loosely by DFT, which in a few left the potential's cell as it was.", "In our tests the cohesive energies of 22 transition metals missed by 0.4 eV per atom on average, and a compound carries its elements' errors in proportion.", "The states at the Fermi level are averaged over about 0.1 eV.", "The formation energy is relative to ω-Ti (lower in r²SCAN than its usual form), bcc Mo and black P (measured enthalpies usually start from red P or else from white P, which lies higher).", "The relaxed crystal is itself among the listed phases, one from the Materials Project."], "values": {"formation_energy_eV_per_atom": -0.92, "energy_above_hull_meV_per_atom": 92, "cohesive_energy_eV_per_atom": 5.19, "band_gap_eV": 0.0, "states_at_fermi_level_per_eV_per_atom": 0.45, "unenhanced_sommerfeld_coefficient_mJ_per_K2_per_mol_of_atoms": 1.06, "density_g_per_cm3": 5.78, "volume_Å3_per_atom": 14.77, "magnetic_order": "none", "dimensions_of_bonding": 3, "is_polar": false, "nearest_neighbours_Å": {"Mo–P": 2.47, "Ti–P": 2.48}, "neighbours": {"Ti": "6 P at 2.48 Å, 2 Mo at 3.24 Å and 6 Ti at 3.25 Å [TiP₆ octahedron, angles 82 to 98°]", "Mo": "6 P at 2.47 Å, 2 Ti at 3.24 Å and 6 Mo at 3.25 Å [MoP₆ octahedron, angles 82 to 98°]", "P": "3 Mo at 2.47 Å and 3 Ti at 2.48 Å"}, "lowest_mixture_of_other_formulas": [{"formula": "MoP", "space_group": "P-6m2", "share_of_atoms": 0.5, "formation_energy_eV_per_atom": -0.709, "structure_is_from": "the Materials Project"}, {"formula": "TiP", "space_group": "P6_3/mmc", "share_of_atoms": 0.5, "formation_energy_eV_per_atom": -1.314, "structure_is_from": "the Materials Project"}], "energy_above_that_mixture_meV_per_atom": 92}, "structure": {"cell": {"a": 3.247, "c": 6.474}, "sites": [["Ti", "1a", 0, 0, 0], ["Mo", "1b", 0, 0, 0.5], ["P", "2d", "1/3", "2/3", 0.2511]], "relaxed_in": "r²SCAN", "before_relaxation": {"source": "a calculated one from the Alexandria database", "space_group": "P-3m1", "cell": {"a": 3.236, "c": 6.539}, "sites": [["Ti", "1a", 0, 0, 0], ["Mo", "1b", 0, 0, 0.5], ["P", "2d", "1/3", "2/3", 0.2508]]}}, "notes_on_the_results": {"notes": ["Through its 6 P, Ti shares faces with 2 Mo, edges with 6 Ti, and corners with 12 Mo. Through its 6 P, Mo shares faces with 2 Ti, edges with 6 Mo, and corners with 12 Ti.", "Another structure of this formula, one built by analogy with a form of TiWP₂, in space group Imm2, lies 60 meV per atom below the crystal. That structure has a formation energy of −0.980 eV per atom and 14.7 Å³ per atom, and is listed with 4 atoms in its primitive cell. On its own mesh of k-points, that structure's gap is zero in r²SCAN.", "No lower state came from starting with parallel or opposed spins."]}, "run_times": {"relaxation_and_ground_state": ["The learned potential PET-MAD, first guess at the structure, which DFT may not use (4 atoms): 12 s on 4 vCPUs (AMD EPYC).", "r²SCAN single point, 8 runs: from 6 s (4 atoms, 576 k-points, light settings) to 22 s (8 atoms, 288 k-points, spin-polarised, light settings) on 4 vCPUs (Intel Xeon), summing to 99 s.", "r²SCAN relaxation (4 atoms, 864 k-points, 5 steps): 12 s on 4 vCPUs (Intel Xeon).", "r²SCAN relaxation (4 atoms, 4,400 k-points, 4 steps): 13 s on 16 vCPUs (Intel Xeon).", "r²SCAN single point with band energies (4 atoms, 864 k-points, bands at 406 k-points): 11 s on 4 vCPUs (Intel Xeon).", "Together these used 12 vCPU-minutes."]}}